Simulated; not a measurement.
{"formula": "Na3Ni2OsO6", "space_group": "C2/m", "property": "Mössbauer parameters", "of": {"nucleus": "189Os"}, "method": {"name": "r²SCAN", "program": "dft", "known_error": "These runs use the DFT code's usual PAW data, as the ground state did."}, "notes": ["The parameters are for atoms at rest. Velocities are for the γ ray of 36.2 keV. They are calculated without the U, on the structure and in the magnetic order that r²SCAN+U gave. The coupling is eQVzz, for the ground level's tabulated quadrupole moment Q of +860 mb (Stone, IAEA, INDC(NDS)-0833, 2021).", "The hyperfine field rests on the calculated magnetic order, leaves out its orbital and dipolar parts, which can be as large, and isn't given as a value. It has hardly been tested at this nucleus, and may be several times off.", "The isomer shift is against a source of ¹⁸⁹Ir, from the density at the nucleus by a straight line that is fitted to the measured shifts of 5 sites. So few sites, none of them in an alloy, make the known error itself unsure, and three of them are complex ions, which we calculated in salts of our own choice. We haven't compared this nucleus's calculated couplings with measured ones.", "Spin–orbit coupling is left out, which can move the gradients at and beside Os. In our tests it moved some heavy elements' by next to nothing, and Bi's in Bi₂Se₃ by over half.", "The gradients are those of the magnetic state, whose order, uneven filling of the orbitals or slight distortion can give a site a gradient or an asymmetry that the structure's symmetry forbids.", "The gradient at Os depends on how its open d shell is filled, which spin–orbit coupling, left out here, can change. In our tests on four salts of Fe with nearly degenerate d orbitals, the splittings were mostly 1.6 to 3 times too large.", "The remaining notes are on the crystal's structure and ground state.", "The magnetic orders were compared without spin–orbit coupling, which is strong on Os, and can change which is lowest.", "r²SCAN+U can choose the wrong magnetic order, or give one to a crystal that really has none."], "caution": "The crystal's structure or ground state is in some doubt; see the notes after the results.", "structure": {"cell": {"a": 5.292, "b": 9.161, "c": 5.538, "beta": 108.59}, "sites": [["Na", "2a", 0, 0, 0], ["Na", "4g", 0, 0.3269, 0], ["Ni", "4h", 0, 0.1663, 0.5], ["Os", "2d", 0, 0.5, 0.5], ["O", "4i", 0.2516, 0, 0.7031], ["O", "8j", 0.2262, 0.3415, 0.7032]], "relaxed_in": "r²SCAN+U (U = 2.4 eV on Ni)", "starting_structure": "a calculated one from the Open Quantum Materials Database"}, "values": {"sites": {"Os": {"isomer_shift_mm_per_s": -0.17, "quadrupole_coupling_mm_per_s": 5.13, "Vzz_1e21_V_per_m2": 7.21, "asymmetry": 0.21, "Vzz_axis": "at 55° to its shortest bond (to O)", "contact_hyperfine_field_T": null}}}, "ground_state": {"method": "r²SCAN+U", "program": "dft", "energy_above_hull_meV_per_atom": 0, "magnetic_order": "antiferromagnetic", "kind_of_order_is_decided_in_this_method": false}, "notes_on_the_results": {"notes": ["At Os the calculation gives a contact hyperfine field of size 83.1 T.", "By Löwdin's projections in the DFT code, Os's d orbitals hold 5.73 electrons, and dxy + dx²−y² − (dxz + dyz)/2 − dz² is −0.07, with z along the axis of Vzz. These counts move charge from anions to cations, so they compare only between sites with like neighbours, and to about 0.03 electron. A positive imbalance makes Vzz more positive, but uneven p orbitals, which aren't counted, often outweigh it.", "The remaining notes are on the crystal's structure and ground state.", "The magnetic order is undecided, since the lowest states are too close to rank with confidence.", "The gap depends on the order: in r²SCAN+U and on the same k-points, another state, with a net moment of 1.0 μB per formula unit, has a gap that is 0.10 eV narrower.", "The crystal has moments on Os, which has no U, and in our tests on such compounds the gap in r²SCAN+U was typically a third of HSE06's."]}, "run_times": {"this_property": ["r²SCAN single point with electric field gradients (24 atoms, 144 k-points, spin-polarised): 3.7 min on 4 vCPUs (Intel Xeon).", "r²SCAN single point, 2 runs (24 atoms, spin-polarised): 12 s (45 k-points) and 16 s (144 k-points) on 16 vCPUs (AMD EPYC).", "r²SCAN single point (24 atoms, 144 k-points, spin-polarised): 22 s on 16 vCPUs (AMD EPYC).", "Together these used 28 vCPU-minutes."]}}